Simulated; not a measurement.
{"formula": "PaVO5", "space_group": "C2/c", "property": "Bader charges", "method": {"name": "r²SCAN, with Bader's analysis of the density", "program": "our DFT code", "known_error": "In our tests on over 100 crystals, our DFT code's and VASP's mean charges of an element differed by 0.01 e in the median, and by about 0.3 e at most, in perchlorates, where our DFT code's match a calculation with all the electrons."}, "notes": ["Sites are numbered by element in the order of the structure's list, and are given only where an element's atoms differ by 0.05 e or more.", "A Bader charge is not an oxidation state: in a salt it's usually smaller, and in an alloy it also counts how the atoms share the space.", "Our own script averages the atoms' charges, and gives any maximum of the density on a bond between two like atoms of a non-metal or metalloid to those atoms.", "The values leave out spin–orbit coupling.", "The remaining notes are on the crystal's structure and ground state.", "Few compounds of Pa have been made, so a missing competing phase is likelier than usual.", "Where empty 5f levels set the gap, that in r²SCAN can be far narrower than a hybrid functional's, and we haven't tested it against measurement.", "With spin–orbit coupling a gap in r²SCAN is usually too narrow, so it needn't be nearer the real one than the gap without."], "values": {"mean_charges_e": {"Pa": 3.08, "V": 2.3, "O": -1.08}, "charges_of_unlike_sites_e": {"O1": -1.14, "O2": -1.07, "O3": -1.05}, "mean_basin_volumes_Å3": {"Pa": 16.2, "V": 7.7, "O": 18.9}}, "structure": {"cell": {"a": 8.331, "b": 8.131, "c": 8.102, "beta": 119.58}, "sites": [["Pa", "4a", 0, 0, 0], ["V", "4e", 0, 0.3841, 0.25], ["O", "4e", 0, 0.9343, 0.25], ["O", "8f", -0.0077, 0.2612, 0.0749], ["O", "8f", 0.1951, 0.5015, 0.343]], "relaxed_in": "r²SCAN", "starting_structure": "a calculated one from the Alexandria database"}, "ground_state": {"method": "r²SCAN", "program": "our DFT code", "energy_above_hull_meV_per_atom": 0, "magnetic_order": "none"}, "run_times": {"this_property": ["Our DFT code, r²SCAN single point with Bader charges (14 atoms, 175 k-points): 17 s on 16 vCPUs (Intel Xeon)."]}}